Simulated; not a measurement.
{"material": "amorphous Zr₃₅Te₆₅ oxide", "nominal_atomic_percent": {"O": 66.67, "Te": 21.67, "Zr": 11.67}, "how_its_cells_were_made": "The learned potential PET-MAD-S 1.6 cooled 6 melts of about 102 atoms (starting temperature 3300 to 4200 K) at 72 to 93 K/ps, with its pressure corrected to DFT's, to 45% of their starting temperature, and then to 300 K in a few ps. VASP, in r²SCAN+rVV10 without spin, then relaxed each glass's atoms and volume at 0 K. Springs kept the hot anions from pairing. So fast a quench leaves more disorder than a real glass has, and the composition may really crystallise or unmix.", "cell": "Number 6 of 6. One cell's values scatter about the glass's.", "atoms_in_the_cell": {"O": 68, "Te": 22, "Zr": 12}, "structure": {"method": "A learned potential's quench, last relaxed in r²SCAN+rVV10 by our DFT code.", "cubic_cell_side_angstrom": 11.662, "positions_angstrom": {"O": [[2.9, 3.08, 6.24], [3.6, 10.21, 0.63], [4.68, 2.04, 2.21], [9.63, 1.11, 1.93], [1.59, 2.53, 3.77], [3.51, 3.8, 10.13], [6.2, 11.15, 1.06], [2.71, 7.17, 0.49], [9.58, 5.65, 7.48], [9.49, 4.17, 1.04], [10.31, 0.68, 9.58], [2.5, 1.37, 8.43], [8.24, 7.91, 11.17], [8.19, 11.08, 10.8], [0.43, 8.69, 1.17], [7.94, 5.85, 2.18], [11.45, 4.75, 4.33], [5.35, 3.05, 6.78], [0.38, 4.58, 1.86], [2.62, 11.64, 2.73], [3.6, 4.92, 7.75], [10.8, 4.29, 9.67], [6.59, 2.15, 4.54], [0.87, 2.56, 10.83], [2.15, 0.4, 5.79], [1.21, 8.22, 6.75], [5.84, 9.37, 10.49], [3.34, 4.62, 1.45], [8.57, 5.55, 10.16], [5.21, 1.83, 9.29], [3.17, 1.06, 0.17], [6.51, 8.16, 1.77], [7.64, 1.23, 8.62], [5.17, 8.39, 4.21], [3.24, 9.07, 9.7], [2.7, 6.15, 5.65], [10.34, 9.52, 10.01], [9.42, 0.13, 4.43], [11.56, 1.42, 7.24], [7.02, 7.64, 8.56], [7.51, 3.19, 10.53], [1.62, 6.68, 2.78], [7.09, 9.92, 5.72], [11.4, 10.38, 5.79], [6.57, 4.79, 5.3], [9.24, 11.0, 7.35], [7.13, 4.91, 7.93], [10.91, 6.98, 10.91], [9.59, 8.15, 6.43], [0.92, 5.82, 8.06], [4.09, 3.77, 4.13], [9.26, 6.05, 4.64], [11.44, 10.59, 2.84], [1.51, 5.35, 10.86], [11.47, 8.09, 4.31], [5.26, 6.65, 6.64], [5.67, 4.97, 0.42], [1.44, 10.71, 10.97], [4.68, 6.76, 9.99], [8.94, 9.03, 3.77], [9.25, 9.78, 1.06], [10.54, 6.76, 2.02], [7.06, 3.21, 1.76], [9.0, 3.11, 3.7], [2.59, 9.13, 2.76], [0.56, 0.8, 1.26], [5.38, 11.17, 3.77], [5.41, 5.87, 3.21]], "Te": [[10.86, 0.72, 3.31], [1.45, 4.67, 3.46], [9.55, 1.05, 7.91], [7.1, 3.17, 6.04], [6.76, 1.47, 10.27], [7.12, 6.61, 6.97], [9.53, 7.72, 9.87], [5.29, 9.96, 5.17], [3.25, 10.81, 10.51], [7.83, 1.84, 2.89], [2.44, 6.7, 7.47], [6.86, 7.09, 3.28], [0.98, 4.09, 9.54], [10.03, 11.0, 11.15], [1.31, 0.24, 7.47], [8.98, 4.36, 8.77], [1.78, 2.18, 0.79], [3.29, 7.49, 2.3], [3.14, 1.97, 4.71], [10.53, 6.6, 5.89], [5.08, 8.35, 9.11], [1.06, 9.24, 5.14]], "Zr": [[0.53, 6.65, 0.72], [4.38, 4.88, 5.82], [10.35, 8.74, 2.42], [3.81, 5.4, 11.25], [1.54, 10.49, 1.45], [4.49, 0.1, 1.98], [7.78, 4.75, 0.33], [7.18, 9.58, 0.4], [5.06, 3.99, 2.24], [3.82, 2.92, 8.33], [9.87, 4.93, 2.83], [9.16, 9.97, 5.52]]}}, "density": {"method": "The volume that VASP's r²SCAN+rVV10 gave after the learned potential's quench.", "known_error": "It was 4% from the measured density (root mean square) in 45 oxide glasses and dense films.", "g_per_cm3": 5.22}, "thermal_conductivity": {"method": "Calculated by the harmonic theory of Allen and Feldman, in r²SCAN+rVV10 without spin, by our plane-wave PAW DFT code. That relaxed the cell's atoms again at its volume, to 0.003 eV/Å, and found its force constants by perturbation theory, at 500 eV and Γ. They were interpolated to 4×4×4 wavevectors, with the long-ranged forces of the Born charges. A mode's diffusivity sums its couplings to the others by the heat flux, and we gave that sum's delta function a Gaussian's standard deviation of 0.95 meV, which is four spacings of the lower half of the modes. The modes have Bose–Einstein statistics, and the structure is frozen at every temperature. Anharmonicity, the long free paths of sound waves, any electrons' heat and a film's interfaces are left out.", "known_error": "It usually reads low, and it failed its check on films. For about 55 bulk oxide glasses at room temperature, it gave a median 0.8 of the measured value, and 0.65 to 1.1 for eight in ten. About a quarter of those were measured as diffusivities, which we multiplied by our own heat capacities. For 19 oxide and nitride films the median was 0.8 too, but that range was 0.5 to 1.6, and it predicted the changes between one laboratory's films no better than assuming none. In–Zn and In–Ga–Zn oxides read 0.45 to 0.75, and no oxide of Hf or Zr could be checked. Other temperatures are nearly unchecked, and the cold values can be much lower still, as Si₃N₄'s was at 100 K.", "at_300_k_w_per_m_k": 0.562, "along_x_y_and_z_at_300_k_w_per_m_k": [0.602, 0.571, 0.514], "by_temperature_w_per_m_k": {"100 K": 0.304, "150 K": 0.403, "200 K": 0.473, "250 K": 0.525, "300 K": 0.562, "400 K": 0.611, "500 K": 0.639, "600 K": 0.656}}, "dielectric_response": {"method": "Perturbation theory in r²SCAN+rVV10 by our DFT code, on a shifted 2×2×2 mesh, with the ions' part from the harmonic modes at Γ. One soft mode can dominate that part in a cell.", "known_error": "These weren't themselves checked against measurements. In 356 oxide cells both constants were a median 2% above those of a method in VASP, whose static constant erred by about 25% against measured oxides. That one was 1.6 to 1.8 times too high for five of nine films with much La or Zr, and only 0.4 to 0.6 of the four highest measured constants, those of Nb₂O₅, SrTa₂O₆, LaLuO₃ and a bismuth borate.", "electronic_dielectric_constant": 4.34, "static_dielectric_constant": 17.4, "mean_born_charges_e": {"O": -2.28, "Te": 4.14, "Zr": 5.34}}, "run_times": ["r²SCAN+rVV10 relaxation, perturbation theory with a field and Allen–Feldman sums in our DFT code (102 atoms): 728 s on 16 vCPUs (AMD EPYC)."]}